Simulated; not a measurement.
{"formula": "La2ZrS5", "space_group": "Pnma", "property": "surface energy and band edges", "of": {"face": "(0 1 1)", "termination": "La, with S at 0.31 Å beneath it as cut"}, "method": {"name": "r²SCAN on a slab, with HSE06 for the band edges that are marked so", "program": "dft", "known_error": "In our tests on ten faces, ionisation energies were on average 0.4 eV off in HSE06 and 0.8 in r²SCAN, and up to 1.1 and 1.7 too low (MgO), and seven faces' affinities 0.3 and 0.4 eV off on average, and up to 0.9 and 1.2; the surface energy is untested."}, "notes": ["The cut breaks 12.4 La–S (2.94 to 3.06 Å) and 3.1 Zr–S (2.74 Å) bonds per nm², for the two new faces together.", "The slab is bare and stoichiometric. A learned potential (PET-OMat) chose its cut and starting positions, from which r²SCAN relaxed it, with its middle held. A reconstruction may have been missed.", "The remaining notes are on the crystal's structure and ground state.", "The gap in r²SCAN is typically 20 to 30% too narrow, by our tests."], "structure": {"cell": {"a": 11.599, "b": 8.224, "c": 7.445}, "sites": [["La", "8d", 0.1724, 0.0013, 0.0529], ["Zr", "4c", 0.0093, 0.25, 0.5729], ["S", "4c", 0.0046, 0.25, 0.9417], ["S", "4c", 0.19, 0.25, 0.3576], ["S", "4c", 0.2932, 0.25, 0.8368], ["S", "8d", 0.0762, 0.5339, 0.6739]], "relaxed_in": "r²SCAN", "starting_structure": "a measured one from the Crystallography Open Database", "slab": {"atoms": 96, "thickness_A": 16.6, "surface_cell": {"a": 11.09, "b": 11.6, "gamma": 90.0}}}, "values": {"surface_energy_J_per_m2": 0.62, "ionisation_energy_eV": 4.4, "electron_affinity_eV": 2.98, "ionisation_energy_hse06_eV": 4.71, "electron_affinity_hse06_eV": 2.85, "gap_at_face_eV": 1.42, "tensile_surface_stress_averaged_over_directions_N_per_m": 1.2, "outer_atoms_move_out_from_slab_middle_A": {"La": -0.27}}, "ground_state": {"method": "r²SCAN", "program": "dft", "energy_above_hull_meV_per_atom": 0, "magnetic_order": "none"}, "run_times": {"this_property": ["The learned potential PET-OMat, first guess at the structure, which DFT may not use (32 atoms): 12 s on 4 vCPUs (AMD EPYC).", "The learned potential PET-OMat, screening and relaxations of candidate slabs, 3 runs (at most 128 atoms): from 58 s (1 face) to 6.9 min (13 faces) on 16 vCPUs (AMD EPYC), summing to 9.5 min.", "r²SCAN relaxation in a fixed cell, 8 runs (cell with vacuum): from 10 s (32 atoms, 6 k-points, 5 steps) to 1.7 min (64 atoms, 4 k-points, 5 steps) on 16 vCPUs, summing to 5.3 min.", "r²SCAN single point, 9 runs (cell with vacuum): from 13 s (32 atoms, 9 k-points) to 86 s (96 atoms, 6 k-points) on 16 vCPUs, summing to 5.1 min.", "r²SCAN single point, 6 runs (32 atoms): from 22 s to 44 s (both of those: 4 k-points, cell with vacuum) on 4 vCPUs (Intel Xeon), summing to 3.7 min.", "r²SCAN single point with band energies, 4 runs (cell with vacuum): from 77 s to 2.4 min (both of those: 64 atoms, 9 k-points, bands at 16 k-points) on 16 vCPUs, summing to 6.7 min.", "r²SCAN single point with band energies, 2 runs (32 atoms, bands at 1 k-point): 28 s (12 k-points) and 36 s (24 k-points) on 4 vCPUs (Intel Xeon).", "HSE06 single point (32 atoms, 18 k-points): 22 s on 32 vCPUs (AMD EPYC).", "HSE06 single point, 4 runs (4 k-points, cell with vacuum): from 48 s (32 atoms) to 5.0 min (64 atoms) on 16 vCPUs (Intel Xeon), summing to 9.9 min.", "Together these used 10 vCPU-hours.", "These runs were for 4 cuts of its faces together."]}}